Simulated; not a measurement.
{"formula": "CsBeAsO4", "space_group": "Pna2_1", "property": "electronic permittivity and Born charges", "method": {"name": "HSE06 perturbation theory, with the ions held, on the structure from r²SCAN", "program": "dft", "known_error": "In our tests of HSE06 on 19 crystals without moments, the electronic permittivity was typically 2% from the measured one, and at worst 35% too low."}, "notes": ["The indices and the reflectance, at normal incidence, hold well below the gap and above the vibrations, and the polarisability is by Clausius and Mossotti's relation. A single permittivity is a mean over directions, and the single index and the reflectance follow from the mean electronic permittivity. The principal indices are listed lowest first, and the birefringence is their spread.", "Tensors have x along a and y in the plane of a and b, and a Born tensor is that of the atom at its site's listed position, with a row for each direction of the field. An element's sites are numbered in the structure's order.", "The structure's stability wasn't tested in HSE06.", "The remaining notes are on the crystal's structure and ground state.", "The gap in r²SCAN is typically 20 to 30% too narrow, by our tests."], "structure": {"cell": {"a": 9.412, "b": 8.846, "c": 5.167}, "sites": [["Cs", "4a", 0.0061, 0.1826, 0], ["Be", "4a", 0.1706, 0.405, 0.4993], ["As", "4a", 0.1742, 0.5858, 0.9977], ["O", "4a", -0.0001, 0.6225, 0.9823], ["O", "4a", 0.2228, 0.4464, 0.7921], ["O", "4a", 0.2239, 0.538, 0.3003], ["O", "4a", 0.2416, 0.2445, 0.4081]], "relaxed_in": "r²SCAN", "starting_structure": "a measured one from the Crystallography Open Database"}, "values": {"electronic_permittivity": 2.69, "refractive_index": 1.64, "principal_refractive_indices": [1.636, 1.642, 1.644], "birefringence": 0.009, "reflectance_below_the_gap": 0.059, "electronic_polarisability_Å3_per_formula_unit": 9.26, "electronic_permittivity_tensor": [[2.69, 0, 0], [0, 2.67, 0], [0, 0, 2.7]], "born_charges_e": [{"site": "Cs", "mean": 1.36, "tensor": [[1.54, -0.02, 0.01], [0.03, 1.19, 0.05], [0, 0.05, 1.34]]}, {"site": "Be", "mean": 2.18, "tensor": [[2.17, -0.18, -0.07], [-0.03, 2.18, 0.3], [-0.01, -0.29, 2.19]]}, {"site": "As", "mean": 3.42, "tensor": [[3.41, 0.27, -0.05], [0.1, 3.42, -0.08], [-0.01, 0.05, 3.44]]}, {"site": "O1", "mean": -1.78, "tensor": [[-2.74, 0.03, -0.01], [0.06, -1.21, 0.05], [-0.02, 0, -1.37]]}, {"site": "O2", "mean": -1.71, "tensor": [[-1.37, 0.06, -0.04], [0.06, -1.64, -0.59], [-0.05, -0.46, -2.12]]}, {"site": "O3", "mean": -1.71, "tensor": [[-1.39, -0.1, -0.08], [-0.08, -1.58, 0.49], [-0.08, 0.58, -2.17]]}, {"site": "O4", "mean": -1.76, "tensor": [[-1.61, 0.84, -0.02], [0.68, -2.35, -0.06], [-0.08, 0.06, -1.3]]}]}, "ground_state": {"method": "r²SCAN", "program": "dft", "energy_above_hull_meV_per_atom": 0, "magnetic_order": "none"}, "run_times": {"this_property": ["HSE06 single point (28 atoms, 12 k-points): 67 s on 16 vCPUs (Intel Xeon).", "HSE06 DFPT permittivity and Born charges with their ground state (28 atoms, 12 k-points, further k-points of its own for the field's response): 84 s on 32 vCPUs (AMD EPYC).", "Together these used 63 vCPU-minutes."]}}